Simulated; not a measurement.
{"formula": "BaTi2As2", "space_group": "I4/mmm", "property": "optical response and colour of a metal", "method": {"name": "r²SCAN", "program": "dft", "known_error": "In our tests on 21 metals, its reflectance near 633 nm missed the measured one by 4 percentage points in the median, but by 19 to 28 in copper, TiN and AuAl₂, and in an earlier test by 38 in VN."}, "notes": ["The spectrum is that of independent particles, without local fields or spin–orbit coupling. The free electrons' damping isn't calculated, but taken as 0.1 eV. The transitions between bands are smeared by 0.1 eV, and their lifetimes, which would smooth peaks and dips, are left out.", "A reflectance is a flat surface's at normal incidence, and the colour is that of its mirror reflection in daylight. They and ε are means over polarisations. The film is free-standing and has that mean ε, and the sunlight is AM1.5G. The sphere is far smaller than the wavelength, and a value for a range is a mean over photon energy.", "These are the figures of the magnetic order that is given, and can change much with that order. The plasma energy and colour can be far off if the moments are false.", "The lowest plasmon is taken as the first energy at which ε₁ rises through zero with an ε₂ under 2, or under 5 if that zero is sharp. The strongest peak of energy loss can lie far higher. Over 8 eV ε₁ often grazes zero, so the plasmon can be many eV wide, and another zero could have counted. Its energy hasn't been tested against measurement."], "caution": "The crystal's structure or ground state is in some doubt; see the notes after the results.", "values": {"unscreened_plasma_energy_of_free_electrons_eV": 2.84, "polarisation_of_plasmon_and_onset": "across c", "lowest_plasmon_eV": 13.32, "interband_onset_eV": null, "reflectance_percent": {"450 nm": 34, "550 nm": 33, "633 nm": 29, "650 nm": 29}, "permittivity_at_633_nm": {"ε1": 6.9, "ε2": 6.7}, "interband_ε2": {"0.5 eV": 23, "0.75 eV": 12, "1 eV": 6.4, "1.25 eV": 5.6, "1.5 eV": 6.5, "2 eV": 6.9, "3 eV": 7.0, "5 eV": 12}, "colour_CIELAB": {"L*": 64, "a*": -2, "b*": -1, "C*": 2}, "sunlight_absorbed_by_an_opaque_piece_percent": 63, "daylight_through_a_10_nm_film_percent": 45, "width_of_hyperbolic_range_eV": null, "absorption_of_a_small_sphere_in_water_um2_per_um3": {"400 to 700 nm": 14, "700 to 1350 nm": 11}, "mean_interband_ε2_from_800_to_2500_nm": 9.2}, "structure": {"cell": {"a": 4.146, "c": 13.749}, "sites": [["Ba", "2a", 0, 0, 0], ["Ti", "4d", 0, 0.5, 0.25], ["As", "4e", 0, 0, 0.3611]], "relaxed_in": "r²SCAN", "starting_structure": "a calculated one from the Alexandria database"}, "ground_state": {"method": "r²SCAN", "program": "dft", "energy_above_hull_meV_per_atom": 80, "magnetic_order": "antiferromagnetic", "kind_of_order_is_decided_in_this_method": false}, "notes_on_the_results": {"notes": ["The free electrons' plasma energy is 2.84 eV (3.0 across c and 2.4 along c). The plasmon is given for light polarised across c, where the crystal conducts best. That polarisation's ε₁ first rises through zero at 1.09 eV, but with an ε₂ of 6.3 that is too damped to count as a plasmon. The lowest zero that is sharp, or has little loss, is the plasmon at 13.32 eV.", "Up to 8 eV, the mean ε₂ of the transitions between bands has local peaks of 9.4 at 2.6 eV and 12 at 5.0 eV. For light polarised across c, the ε₂ of the transitions between bands is already over 1 at 0.3 eV, the lowest energy that is looked at, so no onset is given. A clear window, in which it stays under 1 just above the plasmon, is looked for only where the plasmon lies under 5 eV.", "At 633 nm, by axis, ε is 8.3 + 8.0i across c and 4.2 + 4.1i along c. Depending on the polarisation, it reflects 33% across c and 21% along c, a contrast of 12 points.", "Between 0.5 and 5 eV, a small sphere of it in water absorbs with its most prominent peak at 1.07 eV, where its cross-section for each volume is 16 μm² per μm³ and ε is −2.1 + 5.2i for the polarisation that absorbs most. By 5 eV that cross-section has risen further, to 34. The sphere's plasmon needs ε₁ near −3.5 and a small ε₂.", "From 5.00 eV to 5.84 eV, ε₁ is negative for one polarisation and positive for another, and that is the widest of several such stretches. But to count as hyperbolic it has to be larger in size than ε₂ in both, and no such range is 0.05 eV wide. Within that stretch it comes nearest at 5.24 eV, where ε is −2.2 + 9.1i across c and 3.5 + 14i along c.", "The order of its spins splits polarisations that the structure makes alike, so its contrast between polarisations and any hyperbolic range may owe something to that order, and aren't given as values.", "The remaining notes are on the crystal's structure and ground state.", "The magnetic order is undecided, since the lowest states are too close to rank with confidence. Only some starts reach its moments, and DFT often gives such a metal moments that the real one lacks, so this one's may not be real."]}, "run_times": {"this_property": ["r²SCAN single point with independent-particle optics (10 atoms, 400 k-points, 100-point k-mesh for the optics, 163 bands, k·p interpolation between the k-points, spin-polarised): 72 s on 16 vCPUs (AMD EPYC)."]}}